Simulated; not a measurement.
{"property": "XPS core-level shifts at a defect", "host": "monoclinic ZrO₂", "formula": "ZrO2", "space_group": "P2_1/c", "defect": "a vacancy of O", "symbol": "v_O(0)", "charge": 0, "series": ["Core-level shifts of the host's atoms around native defects in monoclinic ZrO₂"], "method": "Every value is calculated by DFT, and not measured, in the plane-wave PAW program VASP 6.6.1. The cell has 144 sites, on a lattice from r²SCAN in our DFT code, with one mean-value k-point, a cutoff of 410 eV and the PAW files O and Zr_sv. The start is the lowest state of this charge in an earlier search of many sites, shapes and spins, in r²SCAN and HSE06. Its relaxation is in the meta-GGA r²SCAN, as a closed shell. That state's bonds, charges and core levels are used to choose at most three atoms, within 5.5 Å of the defect. On that structure, r²SCAN, the screened hybrid HSE06 and the GGA PBEsol give each one's binding energy as the difference of two total energies (ΔSCF), without and with a whole core hole. Its electron leaves the cell, the valence electrons relax, and the atoms and the other core electrons are held. The hole has no spin, and there is no spin–orbit coupling. Such an energy holds a constant of the PAW file, so only its shift is given, from a reference in the same supercell. Our own code aligns each cell with the perfect one by its far atoms' core levels, and takes out the potential of a charged defect's images, as Kumagai and Oba's point charges (Phys. Rev. B 89, 195205) in the crystal's calculated static permittivity. Bader charges are from critic2, with the smooth valence density summed in the whole density's basins, so they can differ from all-electron ones. The warm-ups start from neutral atoms' density, which in a charged cell draws a harmless warning from VASP's mixer (BRMIX).", "definitions": "A positive shift is to a higher binding energy. It's that between two peaks of one sample, with one Fermi level, in the limit of few defects. A defect that moves the Fermi level also moves all the peaks together, which isn't counted. A charged defect's own potential is counted, with no screening by free carriers or by a nearby defect of the other sign. The initial-state part is from the Kohn–Sham core level in the ground state, and the screening part is the rest, which is negative where the electrons screen the hole better than at the reference. The final state is the one that an SCF with a closed shell reached, and there are no satellites, widths or intensities. Few atoms lie beside a dilute defect, so a shift doesn't show that its peak could be seen. A small v is a vacancy.", "lab_check": "This method missed its lab check, whose mark was a mean miss of 25%. On 36 shifts of a host's atom with one or two known bonds changed, r²SCAN's mean miss was 0.63 eV, or 56% of the measured shifts' mean size (59% in HSE06 and 52% in PBEsol). Of the 34 that were measured at 0.3 eV or more, it gave 33 the right sign and 1 almost no shift, but it gave the smaller shift of Si–H in silicon the wrong sign. All are lines of O, C, Si, Ge or As, so no metal's line was checked, and none was measured at a lone defect in a bulk crystal. They are of the same bond at a surface, at an interface or in a film, where its strain, screening and charge differ. Our shift was too large in 13 of the 14 where our defect was charged (mostly O–H), and too small in 15 of the 22 where it was neutral. On 6 shifts between two forms of a guest, mostly in heavily doped or implanted samples, r²SCAN's mean miss was 2.55 eV (89%), with every sign right. Most of that miss is from two shifts in SiO₂ between forms of opposite charge, which it made about 2.5 times too large.", "known_error": "In our tests in r²SCAN, a cell about twice as large moved 35 shifts at 16 charged defects by a mean 0.02 eV (1.5% of their mean size) and at most 0.08, and 12 shifts at 6 neutral ones by a mean 0.04 eV (6%) and at most 0.15, at a deep defect in silicon. A cutoff of 600 eV with harder PAW files for the light elements moved 20 shifts by a mean 0.01 eV (0.7%). Like atoms' core levels in the perfect cells differ by up to 0.04 eV, and mostly by under 0.01, so a shift of under 0.1 eV means little. Searching 61 defects again, with three times the random moves, found a lower state at 7 of their 183 stable charges (4%).", "notes": ["Any electrons in the empty site are counted in its neighbours' Bader charges, and can be shared out unevenly among like atoms, so only their sum is reliable."], "lines": [{"line": "Zr 3d", "atom": "Zr2", "which": "the Zr whose bonds the defect changes most, or one of several such, which is on or near a site of its own, 2.2 Å from the nearest part of the defect", "neighbours_in_r²SCAN": "6 O at 2.05 to 2.26 Å", "Bader_charge_in_r²SCAN_e": 2.06, "against": "the line of Zr in the perfect crystal", "shift_eV": {"r²SCAN": -0.97, "HSE06": -1.08, "PBEsol": -0.85}, "agreement_between_methods": "The three methods agree on the sign. They span 0.23 eV, or 24% of their mean size.", "parts_in_r²SCAN_eV": {"initial_state": -0.43, "screening": -0.54}, "alignment_and_images_included_in_r²SCAN_eV": -0.04, "reference_sites_in_r²SCAN": [{"neighbours": "7 O at 2.05 to 2.27 Å", "Bader_charge_e": 2.66}]}, {"line": "O 1s", "atom": "O5", "which": "of the O at and around the defect, the one with the largest initial-state shift, which is on or near a site of its own, 2.5 Å from the nearest part of the defect", "neighbours_in_r²SCAN": "4 Zr at 2.12 to 2.34 Å", "Bader_charge_in_r²SCAN_e": -1.38, "against": "the line of O on the same kind of site in the perfect crystal", "shift_eV": {"r²SCAN": 0.09, "HSE06": 0.08, "PBEsol": 0.1}, "shift_from_the_mean_line_of_all_its_sites_eV": {"r²SCAN": 0.31, "HSE06": 0.33, "PBEsol": 0.32}, "agreement_between_methods": "The three methods agree that it's within 0.1 eV of zero. They span 0.02 eV.", "parts_in_r²SCAN_eV": {"initial_state": 0.18, "screening": -0.09}, "alignment_and_images_included_in_r²SCAN_eV": -0.04, "reference_sites_in_r²SCAN": [{"is_this_atom's": true, "share": 0.5, "neighbours": "4 Zr at 2.15 to 2.27 Å", "Bader_charge_e": -1.36, "shift_from_the_mean_eV": 0.22}, {"share": 0.5, "neighbours": "3 Zr at 2.05 to 2.16 Å", "Bader_charge_e": -1.3, "shift_from_the_mean_eV": -0.22}]}], "structure_in_r²SCAN": {"shape": "A 4-fold site of O is empty. The empty site of O is of kind 1 of 2, which has 4 Zr at 2.15 to 2.27 Å in the perfect crystal.", "largest_force_eV_per_Å": 0.03, "triplet_above_the_closed_shell_at_this_structure_and_k_point_eV": 1.23, "nearest_and_most_shifted_atoms": {"columns": "atom, x, y and z (Å from the defect's middle), Bader charge (e), and initial-state shift (eV; O 1s and Zr 3d) from its own site in the perfect crystal, or for one of the defect's own atoms from its reference", "rows": ["Zr1 0.653 1.496 1.411 +2.40 -0.23", "Zr2 -1.569 -1.113 0.999 +2.06 -0.43", "Zr3 -1.158 1.050 -1.626 +2.43 -0.43", "Zr4 1.108 -1.579 -1.236 +2.51 -0.17", "O5 -0.441 2.473 -0.223 -1.38 +0.18", "O6 -2.323 -0.451 -0.901 -1.32 +0.08", "O7 0.417 -0.066 -2.560 -1.38 +0.08", "O8 -0.422 -0.076 2.588 -1.37 +0.12", "O9 -0.471 -2.655 -0.238 -1.37 +0.05", "O10 2.369 0.373 1.705 -1.31 -0.01", "O11 2.790 -0.429 -0.905 -1.31 +0.03", "O12 1.865 -2.240 0.678 -1.31 +0.02", "O13 -2.783 0.372 1.724 -1.30 -0.01", "O14 1.870 2.992 0.681 -1.30 -0.04", "O15 -0.913 2.617 2.397 -1.36 +0.03", "O16 -0.899 -2.624 2.402 -1.36 -0.03"]}, "primitive_cell_Å": ["5.1534 0.0000 -0.0098", "0.0000 5.2249 0.0000", "-0.8617 0.0000 5.2606"], "supercell_matrix": [[-1, -2, -1], [1, -2, 1], [-2, 1, 1]], "nearest_image_Å": 12.5}, "run_times": ["r²SCAN relaxation in VASP, with core levels and a triplet's single point (143 atoms): 1,160 s on 16 vCPUs (Intel Xeon).", "r²SCAN relaxation of the perfect cell in VASP, with core levels and Bader charges (144 atoms): 405 s on 16 vCPUs (AMD EPYC).", "r²SCAN single point in VASP, and its Bader charges in critic2, 2 runs (143 to 144 atoms): 204 to 312 s each on 16 vCPUs (AMD EPYC).", "r²SCAN single points without a core hole and with each, in VASP, from a semilocal warm-up, 3 runs (143 to 144 atoms): 577 to 611 s each on 16 vCPUs (AMD EPYC).", "HSE06 single point without a core hole, in VASP, from a semilocal warm-up, 2 runs (143 to 144 atoms): 1,038 to 1,351 s each on 16 vCPUs (AMD EPYC).", "HSE06 single point with a core hole, in VASP, from a semilocal warm-up, 5 runs (143 to 144 atoms): 1,145 to 1,381 s each on 16 vCPUs (AMD EPYC, Intel Xeon).", "PBEsol single points without a core hole and with each, in VASP, from a semilocal warm-up, 3 runs (143 to 144 atoms): 239 to 923 s each on 16 vCPUs (AMD EPYC, Intel Xeon).", "PBEsol single point without a core hole, in VASP, from a semilocal warm-up (144 atoms): 140 s on 16 vCPUs (AMD EPYC)."]}